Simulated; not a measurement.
{"formula": "Li10AuN3", "space_group": "P-6m2", "property": "spin–orbit splittings at the band edges", "method": {"name": "r²SCAN with spin–orbit coupling", "program": "dft", "known_error": "In our tests on 11 semiconductors with no atom heavier than tellurium, r²SCAN's split-off energies were typically 5% under the measured ones (in Carrier and Wei, arXiv:cond-mat/0403409), while its gaps are usually too narrow, and its spin splittings have had only one test against measurement (Sakano et al., arXiv:1205.3005)."}, "notes": ["The bands, and so the gap, were made self-consistent with spin–orbit coupling, with no atom moved.", "Coordinates of k are in the reciprocal axes of the conventional cell.", "The remaining notes are on the crystal's structure and ground state.", "With spin–orbit coupling a gap in r²SCAN is usually too narrow, so it needn't be nearer the real one than the gap without."], "caution": "The crystal's structure or ground state is in some doubt; see the notes after the results.", "structure": {"cell": {"a": 7.305, "c": 3.822}, "sites": [["Li", "1a", 0, 0, 0], ["Li", "3j", 0.1667, 0.8333, 0], ["Li", "3j", 0.5519, 0.4481, 0], ["Li", "3k", 0.8411, 0.1589, 0.5], ["Au", "1d", "1/3", "2/3", 0.5], ["N", "3j", 0.8422, 0.1578, 0]], "relaxed_in": "r²SCAN", "starting_structure": "a calculated one, made by putting other elements into a structure from the Materials Project or the Crystallography Open Database and relaxing it with the learned potential PET-OMat"}, "values": {"r²SCAN_gap_without_the_coupling_eV": 0.49, "r²SCAN_gap_with_the_coupling_eV": 0.38, "valence_top_at": "near k = (0.33, 0.33, 0.33)", "conduction_bottom_at": "A", "valence_spin_splitting_meV": 7, "conduction_spin_splitting_meV": 0, "conduction_spin_splitting_coefficient_α_eV_Å": "under 0.05"}, "ground_state": {"method": "r²SCAN", "program": "dft", "energy_above_hull_meV_per_atom": 8, "magnetic_order": "none"}, "notes_on_the_results": {"notes": ["Without the coupling, neither edge is a threefold level that lies clear of the other bands, so no split-off energy is given.", "Spins at the valence edge: the band's two branches lie 7.3 meV apart. The edge is a valley away from the k-points at which time reversal makes them meet, so it has no linear coefficient.", "Spins at the conduction edge: the band's two branches lie within 1 meV of each other. Near A they have no splitting that is linear in k, or one with a coefficient under 0.05 eV Å.", "The remaining notes are on the crystal's structure and ground state.", "In r²SCAN, a gap as narrow as this crystal's is often half the real one, or less."]}, "run_times": {"this_property": ["r²SCAN+SOC single point with band energies (14 atoms, 112 k-points, with a search for the band edges over many further k-points): 11 s on 16 vCPUs (Intel Xeon)."]}}